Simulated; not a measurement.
{"formula": "Al4V2O9", "space_group": "P-3c1", "property": "surface energy and band edges", "of": {"face": "(0 0 0 1)", "terminations": ["V, with 3 O at 0.85 Å beneath it as cut", "Al, with 3 O at 0.87 Å and Al at 1.74 Å beneath it as cut"]}, "method": {"name": "r²SCAN+U (U = 1 eV on V) on a slab, with HSE06 for the band edges that are marked so", "program": "dft", "known_error": "Magnets with a gap are untested, and on ten faces of other crystals ionisation energies were on average 0.8 eV too low in r²SCAN and 0.4 eV off in HSE06, and up to 1.7 and 1.1 too low. No slab in those tests had a U."}, "notes": ["The slab was started in the crystal's magnetic order, and no other was tried at the face.", "The moments are sizes, for each element's outermost atoms, however deep those lie. Each is within a sphere whose radius is about 0.4 of its atom's shortest bond, so a change in that bond at the face changes the value by that alone.", "The cut breaks 14.6 Al–O (1.99 Å) and 14.6 V–O (2.08 Å) bonds per nm², for the two new faces together.", "The slab's two sides differ, so its energy and stress are their means, and any pair of numbers is in the order of the terminations.", "The slab is bare and stoichiometric. A learned potential (PET-OMat) chose its cut and starting positions, from which r²SCAN+U relaxed it, with its middle held. A reconstruction may have been missed.", "The remaining notes are on the crystal's structure and ground state.", "In our tests on oxides, the gap in r²SCAN with a U missed measured ones by 0.5 eV on average, and was about as often too wide as too narrow.", "r²SCAN+U can choose the wrong magnetic order, or give one to a crystal that really has none."], "caution": "Some of these results are doubtful; see the notes after them.", "values": {"mean_surface_energy_J_per_m2": 1.6, "ionisation_energy_eV": [4.08, 4.73], "electron_affinity_eV": [2.96, 3.61], "ionisation_energy_hse06_eV": [4.69, 5.61], "electron_affinity_hse06_eV": [2.06, 2.98], "mean_tensile_surface_stress_averaged_over_directions_N_per_m": -2.2, "outer_atoms_move_out_from_slab_middle_A": [{"V": -0.37}, {"Al": -0.79}], "moment_within_spheres_of_topmost_atoms_μB": [{"V": 1.29}, {"V": 1.54}], "their_moment_within_spheres_in_the_crystal_μB": [{"V": 1.53}, {"V": 1.53}]}, "structure": {"cell": {"a": 4.873, "c": 13.247}, "sites": [["Al", "4d", "1/3", "2/3", 0.018], ["Al", "4d", "1/3", "2/3", 0.3158], ["V", "4c", 0, 0, 0.1458], ["O", "6f", 0.3191, 0, 0.25], ["O", "12g", 0.027, 0.3766, 0.9185]], "relaxed_in": "r²SCAN+U (U = 1 eV on V)", "starting_structure": "a calculated one from the Alexandria database", "slab": {"atoms": 120, "thickness_A": 26.5, "surface_cell": {"a": 4.87, "b": 8.44, "gamma": 90.0}}}, "ground_state": {"method": "r²SCAN+U", "program": "dft", "energy_above_hull_meV_per_atom": 36, "magnetic_order": "antiferromagnetic"}, "notes_on_the_results": {"notes": ["In HSE06 the crystal and the slab may have their open shells in different states, so its band edges are less sure.", "In the slab's middle, the orbitals that have a U started from the crystal's own filling. Near its faces they went on from a thinner slab's, which had started from that too. The free atoms were slightly shaken. Some or all of the outer V ions ended in another filling than the crystal's. The outer ions' other fillings weren't searched, and one may lie lower."]}, "run_times": {"this_property": ["The learned potential PET-OMat, first guess at the structure, which DFT may not use (60 atoms): 8 s on 4 vCPUs (Intel Xeon).", "The learned potential PET-OMat, screening and relaxations of candidate slabs, 6 runs: from 9 s (at most 96 atoms) to 7.3 min (at most 200 atoms, 8 faces) on 16 vCPUs, summing to 16 min.", "r²SCAN+U single point, 13 runs (spin-polarised): from 20 s (60 atoms, 30 k-points) to 11 min (120 atoms, 15 k-points, cell with vacuum) on 16 vCPUs (AMD EPYC), summing to 30 min.", "r²SCAN+U single point (120 atoms, 84 k-points, spin-polarised, cell with vacuum): 28 min on 32 vCPUs (AMD EPYC).", "r²SCAN+U relaxation in a fixed cell, 8 runs (spin-polarised): from 2.0 min (60 atoms, 30 k-points, 6 steps) to 28 min (180 atoms, 4 k-points, cell with vacuum, 22 steps) on 16 vCPUs (AMD EPYC), summing to 67 min.", "r²SCAN+U single point with band energies, 2 runs (spin-polarised): 13 s (60 atoms, 18 k-points, bands at 1 k-point) and 5.6 min (120 atoms, 15 k-points, bands at 29 k-points, cell with vacuum) on 16 vCPUs (AMD EPYC).", "HSE06 single point with band energies (60 atoms, 18 k-points, bands at 2 k-points, spin-polarised): 78 s on 32 vCPUs (AMD EPYC).", "HSE06 single point (60 atoms, 6 k-points, spin-polarised, cell with vacuum): 65 min on 16 vCPUs (AMD EPYC).", "Together these used 65 vCPU-hours.", "These runs were for 4 cuts of its faces together."]}}